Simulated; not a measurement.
{"formula": "La8Mg2Ag", "space_group": "C2/m", "property": "relaxed structure and formation energy", "method": {"name": "r²SCAN", "program": "dft", "known_error": "On alloys and other crystals with few anions or none in our tests, it missed measured formation enthalpies by 0.05 eV per atom and volumes by 1.5% on average. Its competing phases and elements may have used any of our builds. Put on one zero, their energies agreed within 0.13 meV per atom in nine of ten, but about one magnetic run in fifty ended in another state."}, "notes": ["The hull is built from a list of measured and predicted phases of these elements, in the same method. Most of those were relaxed by a learned potential and then loosely by DFT, which in a few left the potential's cell as it was.", "In our tests the cohesive energies of 22 transition metals missed by 0.4 eV per atom on average, and a compound carries its elements' errors in proportion.", "The states at the Fermi level are averaged over about 0.1 eV.", "A label such as La1 counts that element's sites, in the structure's order.", "The formation energy is relative to double hcp La, hcp Mg and fcc Ag.", "Our list of phases has no other structure of this formula, so none was compared."], "structure": {"cell": {"a": 17.081, "b": 5.636, "c": 9.016, "beta": 121.52}, "sites": [["La", "4i", 0.0867, 0, 0.4373], ["La", "4i", 0.1784, 0, 0.9483], ["La", "4i", 0.3668, 0, 0.8228], ["La", "4i", 0.4271, 0, 0.2796], ["Mg", "4i", 0.2708, 0, 0.3901], ["Ag", "2a", 0, 0, 0]], "relaxed_in": "r²SCAN", "before_relaxation": {"source": "a calculated one from the Alexandria database", "space_group": "C2/m", "cell": {"a": 16.922, "b": 5.668, "c": 8.998, "beta": 121.57}, "sites": [["La", "4i", 0.0887, 0, 0.4436], ["La", "4i", 0.1787, 0, 0.9469], ["La", "4i", 0.3667, 0, 0.8195], ["La", "4i", 0.4281, 0, 0.2775], ["Mg", "4i", 0.2702, 0, 0.387], ["Ag", "2a", 0, 0, 0]]}}, "values": {"formation_energy_eV_per_atom": -0.057, "energy_above_hull_meV_per_atom": 50, "cohesive_energy_eV_per_atom": 3.49, "band_gap_eV": 0.0, "states_at_fermi_level_per_eV_per_atom": 1.14, "unenhanced_sommerfeld_coefficient_mJ_per_K2_per_mol_of_atoms": 2.69, "density_g_per_cm3": 5.69, "volume_Å3_per_atom": 33.63, "magnetic_order": "none", "dimensions_of_bonding": 3, "is_polar": false, "nearest_neighbours_Å": {"La–Mg": 3.3, "La–Ag": 3.32}, "neighbours": {"La1": "3 Mg (1 at 3.39 and 2 at 3.51 Å), 1 Ag at 3.41 Å and 9 La at 3.65 to 4.02 Å", "La2": "1 Ag at 3.32 Å, 10 La at 3.40 to 4.02 Å and 1 Mg at 3.43 Å", "La3": "3 Mg (1 at 3.35 and 2 at 3.53 Å), 2 Ag at 3.44 Å and 9 La at 3.69 to 4.19 Å", "La4": "1 Mg at 3.30 Å and 10 La at 3.40 to 4.08 Å", "Mg": "8 La at 3.30 to 3.53 Å", "Ag": "8 La (2 at 3.32, 2 at 3.41 and 4 at 3.44 Å) [cube]"}, "shortest_distances_of_other_pairs_Å": {"Mg–Mg": 3.72}, "lowest_mixture_of_other_formulas": [{"formula": "La4Mg", "space_group": "I4/mmm", "share_of_atoms": 0.727, "formation_energy_eV_per_atom": -0.065, "structure_is_from": "the Materials Project"}, {"formula": "La2Ag", "space_group": "Pnma", "share_of_atoms": 0.164, "formation_energy_eV_per_atom": -0.181, "structure_is_by_analogy": true}, {"formula": "LaMgAg", "space_group": "P-62m", "share_of_atoms": 0.109, "formation_energy_eV_per_atom": -0.268, "structure_is_from": "the Materials Project"}], "energy_above_that_mixture_meV_per_atom": 50}, "notes_on_the_results": {"notes": ["DFT reaches this structure both by itself and after a learned potential has taken the relaxation's first steps. No distortion of lower symmetry was looked for, except any that an order of spins or orbitals brings, so the crystal may be unstable against one.", "No lower state came from starting with parallel or opposed spins."]}, "run_times": {"relaxation_and_ground_state": ["The learned potential PET-MAD, first guess at the structure, which DFT may not use (11 atoms): 12 s on 4 vCPUs (AMD EPYC).", "r²SCAN single point, 3 runs (11 atoms): from 23 s (96 k-points, light settings) to 34 s (24 k-points, spin-polarised) on 4 vCPUs (AMD EPYC), summing to 89 s.", "r²SCAN single point, 17 runs (11 atoms): from 15 s to 27 s (both of those: 96 k-points, spin-polarised, light settings) on 16 vCPUs (AMD EPYC), summing to 5.7 min.", "r²SCAN relaxation, 2 runs (11 atoms): 9 s (45 k-points, 3 steps) and 20 s (120 k-points, 5 steps) on 16 vCPUs (AMD EPYC).", "r²SCAN single point with band energies (11 atoms, 120 k-points, bands at 180 k-points): 32 s on 16 vCPUs (AMD EPYC).", "Together these used 1.9 vCPU-hours."]}}